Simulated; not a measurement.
{"formula": "Co2PtSb6", "space_group": "P-31m", "property": "Mössbauer parameters", "of": {"nucleus": "121Sb"}, "method": {"name": "r²SCAN", "program": "dft", "known_error": "In our tests its isomer shifts missed 16 measured ones by 0.5 mm/s on average, and its quadrupole couplings missed 83 measured ones of various elements, three of them Sb's, by 10% in the median."}, "notes": ["The parameters are for atoms at rest. Velocities are for the γ ray of 37.13 keV. The coupling is eQVzz, for the ground level's tabulated quadrupole moment Q of −543 mb (Stone, IAEA, INDC(NDS)-0833, 2021).", "The isomer shift is against InSb, from the density at the nucleus by a straight line that is fitted to the measured shifts of 16 sites. In our tests that line put InSb itself at +0.47 mm/s, and not at zero. How well it ranks similar crystals hasn't been tested.", "Spin–orbit coupling is left out, which can move the gradients at and beside Pt and Sb. In our tests it moved some heavy elements' by next to nothing, and Bi's in Bi₂Se₃ by over half.", "The remaining notes are on the crystal's structure and ground state.", "r²SCAN puts the magnetic metals Cr, Fe and Co too low in energy beside many of their compounds, so one that has been made can seem unstable, most of all where that element is among its competing phases."], "values": {"sites": {"Sb": {"isomer_shift_mm_per_s": -0.59, "quadrupole_coupling_mm_per_s": -9.3, "Vzz_1e21_V_per_m2": 21.2, "asymmetry": 0.52, "Vzz_axis": "at 77° to its shortest bond (to Co)"}}}, "structure": {"cell": {"a": 6.636, "c": 5.114}, "sites": [["Co", "2c", "1/3", "2/3", 0], ["Pt", "1b", 0, 0, 0.5], ["Sb", "6k", 0.359, 0, 0.2547]], "relaxed_in": "r²SCAN", "starting_structure": "a calculated one from the Alexandria database"}, "ground_state": {"method": "r²SCAN", "program": "dft", "energy_above_hull_meV_per_atom": 95, "magnetic_order": "none"}, "notes_on_the_results": {"notes": ["By Löwdin's projections, Sb's valence shell holds 1.73 s and 3.29 p electrons, of which the p orbital along the axis of Vzz holds 1.00 electrons, and the two across it 1.14 each on average. These counts move charge from anions to cations, so they compare only between sites with like neighbours, and to about 0.03 electron. In our tests an imbalance of under 0.2 electron followed the gradient poorly. In a few test crystals an s electron was worth about −19 mm/s of shift, and a p electron +1."]}, "run_times": {"this_property": ["r²SCAN single point with electric field gradients, 2 runs (9 atoms): 14 s (1,300 k-points) and 21 s (2,058 k-points) on 16 vCPUs (AMD EPYC).", "r²SCAN single point (9 atoms, 640 k-points): 42 s on 4 vCPUs (Intel Xeon).", "Together these used 12 vCPU-minutes."]}}